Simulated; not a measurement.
{"formula": "AgNbSe2", "space_group": "P6_3/mmc", "property": "orbital make-up of the electronic states", "method": {"name": "r²SCAN, with Löwdin's projections of the states", "program": "our DFT code", "known_error": "In our tests on 61 crystals, our DFT code and VASP agreed within 0.05 eV on a centre and 1 point on a share nine times in ten, but another choice of orbitals often changes a share by 10 to 60% of itself, and typically moves a centre by 0.1 eV, or by 0.3 for an early metal's d and 0.7 for a metal's p."}, "notes": ["Our DFT code projects the states on free atoms' orbitals, made orthogonal by Löwdin's method, and our own script averages over energy, so counts and shares are approximate.", "A shell's centre is the mean energy of the middle 80% of its filled states, over all its element's atoms, and its marks are the means around their 10% and 90% points. Its count includes its share of the bonds, so a formally empty shell has one too.", "Energies are from the Fermi level, and states are counted down to −12 eV, or −17 for Nb 4d and Se 4p. A shell may have gaps between its marks, so its centre is a mean and needn't be a level. Weight in a distant band can pull a mark far out, and the centre too.", "Densities of states are of both spins, and are converged to about 5%, except beside narrow peaks and in dips. Those at the Fermi level are averaged over about 0.1 eV, so beside a steep edge they take in its tail.", "The rest of the states lies in shells that aren't named, such as most elements' outer s, or in no orbital, as between the atoms. Most metals' empty p shells aren't projected on, so their neighbours' counts and shares take in part of that weight.", "These states are calculated without spin–orbit coupling, which would split Se 4p.", "The remaining notes are on the crystal's structure and ground state.", "r²SCAN puts Cu's and Ag's filled d levels too high, so such a compound's gap is typically 0.6 to 1.1 eV too narrow, and can close."], "structure": {"cell": {"a": 3.484, "c": 16.585}, "sites": [["Ag", "2a", 0, 0, 0], ["Nb", "2c", "1/3", "2/3", 0.25], ["Se", "4e", 0, 0, 0.1512]], "relaxed_in": "r²SCAN", "starting_structure": "a calculated one from the Alexandria database"}, "values": {"filled_shells": {"Ag 4d": {"electrons_per_atom": 9.8, "centre_eV": -4.8, "lower_mark_eV": -5.9, "upper_mark_eV": -3.7}, "Nb 4d": {"electrons_per_atom": 4.3, "centre_eV": -2.82, "lower_mark_eV": null, "upper_mark_eV": -0.5}, "Se 4p": {"electrons_per_atom": 4.4, "centre_eV": -3.95, "lower_mark_eV": -6.2, "upper_mark_eV": -2.1}}, "states_at_the_fermi_level_per_eV_per_atom": 0.15, "mean_states_per_eV_per_atom_in_ranges_from_the_fermi_level": {"−1.5 to 0 eV": 0.33, "−0.3 to 0 eV": 0.16, "0 to 0.3 eV": 0.14, "0 to 1.5 eV": 0.28}, "shares_at_the_fermi_level_percent": {"Nb 4d": 64, "Se 4p": 13, "Ag 4d": 2, "the rest": 22}, "states_at_the_fermi_level_per_eV_per_atom_of_its_element": {"Ag 4d": 0.011, "Nb 4d": 0.4, "Se 4p": 0.039}}, "ground_state": {"method": "r²SCAN", "program": "our DFT code", "energy_above_hull_meV_per_atom": 57, "magnetic_order": "none"}, "notes_on_the_results": {"notes": ["Part of Nb 4d lies far down, among the s bands, which pull its lower mark down to −8.3 eV, so that isn't given as a value.", "Within 1.5 eV of the Fermi level the density of states, per eV and atom and averaged over about 0.1 eV, is highest (0.74) at −0.75 eV. It stays above half of that from −1.03 to −0.48 eV. Within 1.5 eV of the Fermi level it is lowest (0.037) at the lower end of that range."]}, "run_times": {"this_property": ["Our DFT code, r²SCAN single point with density of states (8 atoms, 432 k-points, 1,936-point k-mesh for the density of states): 36 s on 4 vCPUs (AMD EPYC)."]}}